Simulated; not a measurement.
{"formula": "La2MoO6", "space_group": "I-42m", "property": "surface energy and band edges", "of": {"face": "(1 0 1)", "termination": "La, with O at 0.10 Å beneath it as cut"}, "method": {"name": "r²SCAN on a slab, with HSE06 for the band edges that are marked so", "program": "dft", "known_error": "In our tests on ten faces, ionisation energies were on average 0.4 eV off in HSE06 and 0.8 in r²SCAN, and up to 1.1 and 1.7 too low (MgO), and seven faces' affinities 0.3 and 0.4 eV off on average, and up to 0.9 and 1.2; the surface energy is untested."}, "notes": ["The band edges are the crystal's own, and leave out the face's states in the gap.", "The cut breaks 11.1 La–O (2.43 to 2.46 Å) bonds per nm², for the two new faces together.", "The slab is bare and stoichiometric. A learned potential (PET-OMat) chose its cut and starting positions, from which r²SCAN relaxed it, with its middle held. A reconstruction may have been missed.", "The remaining notes are on the crystal's structure and ground state.", "A real form can lie above another if it is made at high pressure or temperature. DFT can also misrank two forms, as r²SCAN puts rutile above anatase, and hcp Co above bcc.", "In a wide-gap oxide of Ti, V, Nb, Ta, Mo or W, the gap in r²SCAN is typically 0 to 15% below the measured edge of absorption, by our tests."], "caution": "Some of these results are doubtful; see the notes after them.", "structure": {"cell": {"a": 4.289, "c": 16.211}, "sites": [["La", "4e", 0, 0, 0.3202], ["Mo", "2a", 0, 0, 0], ["O", "4d", 0, 0.5, 0.25], ["O", "8i", 0.231, 0.231, 0.0662]], "relaxed_in": "r²SCAN", "starting_structure": "a calculated one from the Materials Project", "slab": {"atoms": 45, "thickness_A": 20.7, "surface_cell": {"a": 4.29, "b": 8.65, "gamma": 104.3}}}, "values": {"surface_energy_J_per_m2": 0.62, "ionisation_energy_eV": 6.02, "electron_affinity_eV": 2.05, "ionisation_energy_hse06_eV": 6.68, "electron_affinity_hse06_eV": 1.68, "gap_at_face_eV": 3.75, "filled_surface_states_above_valence_top_eV": 0.22, "tensile_surface_stress_averaged_over_directions_N_per_m": 1.9, "outer_atoms_move_out_from_slab_middle_A": {"La": -0.46}}, "ground_state": {"method": "r²SCAN", "program": "dft", "energy_above_hull_meV_per_atom": 84, "magnetic_order": "none"}, "notes_on_the_results": {"notes": ["Relaxing moves O atoms by up to 1.1 Å, so the values are of a face that has rearranged, and may no longer end as it was cut.", "The remaining notes are on the crystal's structure and ground state.", "The crystal lies 84 meV per atom above another structure of this formula, one from the Materials Project in space group I4_1/acd."]}, "run_times": {"this_property": ["The learned potential PET-OMat, first guess at the structure, which DFT may not use (9 atoms): 12 s on 4 vCPUs (AMD EPYC).", "The learned potential PET-OMat, screening and relaxations of candidate slabs, 3 runs (at most 128 atoms): from 77 s (1 face) to 12 min (12 faces) on 16 vCPUs (AMD EPYC), summing to 16 min.", "r²SCAN relaxation in a fixed cell, 5 runs (cell with vacuum): from 19 s (27 atoms, 8 k-points, 7 steps) to 1.8 min (36 atoms, 8 k-points, 23 steps) on 16 vCPUs, summing to 4.5 min.", "r²SCAN single point, 4 runs (cell with vacuum): from 24 s (45 atoms, 15 k-points) to 54 s (81 atoms, 10 k-points) on 16 vCPUs, summing to 2.5 min.", "r²SCAN single point, 6 runs: from 8 s (9 atoms, 90 k-points) to 53 s (54 atoms, 3 k-points, cell with vacuum) on 4 vCPUs, summing to 2.5 min.", "r²SCAN single point with band energies, 2 runs (cell with vacuum): 64 s (45 atoms, 15 k-points, bands at 32 k-points) and 2.0 min (81 atoms, 10 k-points, bands at 15 k-points) on 16 vCPUs (AMD EPYC).", "r²SCAN single point with band energies (9 atoms, 75 k-points, bands at 1 k-point): 4 s on 4 vCPUs (AMD EPYC).", "HSE06 single point with band energies (9 atoms, 75 k-points, bands at 5 k-points): 16 s on 16 vCPUs (AMD EPYC).", "HSE06 single point, 2 runs (cell with vacuum): 5.3 min (27 atoms, 9 k-points) and 29 min (54 atoms, 3 k-points) on 16 vCPUs.", "Together these used 17 vCPU-hours.", "These runs were for 3 cuts of its faces together."]}}